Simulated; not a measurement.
{"series": "Ions by the loss of hfac from M(OH)(hfac), in the gas", "what_changes": "the central atom, M", "about": "These values are gathered from the members' own records, and the series may have further members that aren't given here. A pair of members is compared in the methods that have both. The methods disagree on it if two put it in opposite orders, each by more than any stated margin, and it's otherwise too close to tell if one is within that margin. Signs are counted likewise. A percentage is null where the mean size is within the margin. Agreement between methods doesn't show that they're right.", "quantities": [{"quantity": "the threshold at 0 K of dissociative attachment, with the electron on what is lost, in eV", "methods_and_checks": ["A threshold is the least energy that an electron has to bring for the parts at rest, with no barrier or resonance calculated, and a negative one means that the step gives out energy. Single points in PySCF, in a triple-zeta basis with diffuse functions (quadruple zeta for CCSD(T)), on ωB97X-D3(BJ) structures, with a shared spin–orbit shift and, unless the value is vertical, zero-point energy. A member may never have been made. Each ion has the lowest form that any start reached. Other isomers weren't searched for, and may lie lower. Thresholds of attachment aren't checked against measurements."], "members": [{"member": "e⁻ + Mg(OH)(hfac) → Mg(OH) + hfac⁻", "ωB97M-V": 1.41, "PBE0-D3(BJ)": 1.24, "r²SCAN-D4": 1.25, "B2GP-PLYP-D3(BJ)": 1.35}, {"member": "e⁻ + Mn(OH)(hfac) → Mn(OH) + hfac⁻", "ωB97M-V": 0.73, "PBE0-D3(BJ)": 0.62, "r²SCAN-D4": 0.56, "B2GP-PLYP-D3(BJ)": 0.72}, {"member": "e⁻ + Ni(OH)(hfac) → Ni(OH) + hfac⁻", "note": "In the reference determinant of B2GP-PLYP-D3(BJ), Ni(OH) is a mixture of spins (⟨S²⟩ is 1.60, against 0.75 for a pure doublet), which makes B2GP-PLYP-D3(BJ) less sure. In B2GP-PLYP-D3(BJ), Ni(OH) slid away from the electronic state that it started in.", "ωB97M-V": 0.32, "PBE0-D3(BJ)": 0.42, "r²SCAN-D4": 0.59, "B2GP-PLYP-D3(BJ)": 0.78}, {"member": "e⁻ + Pd(OH)(hfac) → Pd(OH) + hfac⁻", "ωB97M-V": -1.16, "PBE0-D3(BJ)": -0.97, "r²SCAN-D4": -0.63, "B2GP-PLYP-D3(BJ)": -0.98}, {"member": "e⁻ + Pt(OH)(hfac) → Pt(OH) + hfac⁻", "ωB97M-V": -0.47, "PBE0-D3(BJ)": -0.39, "r²SCAN-D4": -0.31, "B2GP-PLYP-D3(BJ)": -0.42}, {"member": "e⁻ + Zn(OH)(hfac) → Zn(OH) + hfac⁻", "ωB97M-V": 0.26, "PBE0-D3(BJ)": 0.2, "r²SCAN-D4": 0.18, "B2GP-PLYP-D3(BJ)": 0.27}, {"member": "e⁻ + Ge(OH)(hfac) → Ge(OH) + hfac⁻", "ωB97M-V": 0.2, "PBE0-D3(BJ)": 0.18, "r²SCAN-D4": 0.19, "B2GP-PLYP-D3(BJ)": 0.25}], "agreement": {"margin": 0.05, "all methods": {"on_each_member's_sign": {"agree": 7, "disagree": 0}, "on_each_pair's_order": {"agree": 19, "disagree": 1, "too_close_to_tell": 1}}, "PBE0-D3(BJ) against ωB97M-V": {"on_each_member's_sign": {"agree": 7, "disagree": 0}, "on_each_pair's_order": {"agree": 20, "disagree": 0, "too_close_to_tell": 1}, "mean_difference": 0.00143, "mean_absolute_difference_as_percent_of_the_mean_size": 16.0, "mean_absolute_difference_in_changes_between_members_as_percent_of_their_mean_size": 16.0}, "r²SCAN-D4 against ωB97M-V": {"on_each_member's_sign": {"agree": 7, "disagree": 0}, "on_each_pair's_order": {"agree": 19, "disagree": 0, "too_close_to_tell": 2}, "mean_difference": 0.0771, "mean_absolute_difference_as_percent_of_the_mean_size": 30.3, "mean_absolute_difference_in_changes_between_members_as_percent_of_their_mean_size": 31.3}, "B2GP-PLYP-D3(BJ) against ωB97M-V": {"on_each_member's_sign": {"agree": 7, "disagree": 0}, "on_each_pair's_order": {"agree": 19, "disagree": 1, "too_close_to_tell": 1}, "mean_difference": 0.0971, "mean_absolute_difference_as_percent_of_the_mean_size": 18.0, "mean_absolute_difference_in_changes_between_members_as_percent_of_their_mean_size": 19.4}}}, {"quantity": "the threshold at 0 K of dissociative ionisation, in eV", "methods_and_checks": ["A threshold is the least energy that an electron has to bring for the parts at rest, with no barrier or resonance calculated, and a negative one means that the step gives out energy. Single points in PySCF, in a triple-zeta basis with diffuse functions (quadruple zeta for CCSD(T)), on ωB97X-D3(BJ) structures, with a shared spin–orbit shift and, unless the value is vertical, zero-point energy. A member may never have been made. Each ion has the lowest form that any start reached. Other isomers weren't searched for, and may lie lower. The check that follows covers only the members that are marked as within it. On 16 measured thresholds of dissociative ionisation (of halomethanes, three hydrides and three carbonyls), ωB97M-V is off by a mean of 0.25 eV (2.1%), which passes the limit of 3% that was set beforehand, as do its trends."], "members": [{"member": "e⁻ + Mg(OH)(hfac) → Mg(OH)⁺ + hfac + 2 e⁻", "ωB97M-V": 12.74, "PBE0-D3(BJ)": 12.77, "r²SCAN-D4": 12.75, "B2GP-PLYP-D3(BJ)": 12.99}, {"member": "e⁻ + Mn(OH)(hfac) → Mn(OH)⁺ + hfac + 2 e⁻", "ωB97M-V": 12.09, "PBE0-D3(BJ)": 12.08, "r²SCAN-D4": 12.14, "B2GP-PLYP-D3(BJ)": 12.34}, {"member": "e⁻ + Ni(OH)(hfac) → Ni(OH)⁺ + hfac + 2 e⁻", "ωB97M-V": 12.68, "PBE0-D3(BJ)": 12.71, "r²SCAN-D4": 12.92, "B2GP-PLYP-D3(BJ)": 13.01}, {"member": "e⁻ + Pd(OH)(hfac) → Pd(OH)⁺ + hfac + 2 e⁻", "ωB97M-V": 11.79, "PBE0-D3(BJ)": 11.86, "r²SCAN-D4": 12.13, "B2GP-PLYP-D3(BJ)": 12.37}, {"member": "e⁻ + Pt(OH)(hfac) → Pt(OH)⁺ + hfac + 2 e⁻", "ωB97M-V": 12.6, "PBE0-D3(BJ)": 12.74, "r²SCAN-D4": 13.02, "B2GP-PLYP-D3(BJ)": 13.02}, {"member": "e⁻ + Zn(OH)(hfac) → Zn(OH)⁺ + hfac + 2 e⁻", "ωB97M-V": 12.9, "PBE0-D3(BJ)": 12.91, "r²SCAN-D4": 13.06, "B2GP-PLYP-D3(BJ)": 13.1}, {"member": "e⁻ + Ge(OH)(hfac) → Ge(OH)⁺ + hfac + 2 e⁻", "ωB97M-V": 10.98, "PBE0-D3(BJ)": 11.08, "r²SCAN-D4": 11.18, "B2GP-PLYP-D3(BJ)": 11.24}], "agreement": {"margin": 0.05, "all methods": {"on_each_member's_sign": {"agree": 7, "disagree": 0}, "on_each_pair's_order": {"agree": 16, "disagree": 3, "too_close_to_tell": 2}}, "PBE0-D3(BJ) against ωB97M-V": {"on_each_member's_sign": {"agree": 7, "disagree": 0}, "on_each_pair's_order": {"agree": 19, "disagree": 0, "too_close_to_tell": 2}, "mean_difference": 0.0529, "mean_absolute_difference_as_percent_of_the_mean_size": 0.5, "mean_absolute_difference_in_changes_between_members_as_percent_of_their_mean_size": 8.1}, "r²SCAN-D4 against ωB97M-V": {"on_each_member's_sign": {"agree": 7, "disagree": 0}, "on_each_pair's_order": {"agree": 16, "disagree": 3, "too_close_to_tell": 2}, "mean_difference": 0.203, "mean_absolute_difference_as_percent_of_the_mean_size": 1.7, "mean_absolute_difference_in_changes_between_members_as_percent_of_their_mean_size": 22.9}, "B2GP-PLYP-D3(BJ) against ωB97M-V": {"on_each_member's_sign": {"agree": 7, "disagree": 0}, "on_each_pair's_order": {"agree": 17, "disagree": 0, "too_close_to_tell": 4}, "mean_difference": 0.327, "mean_absolute_difference_as_percent_of_the_mean_size": 2.7, "mean_absolute_difference_in_changes_between_members_as_percent_of_their_mean_size": 18.9}}}, {"quantity": "the threshold at 0 K of dissociative attachment, with the electron on what remains, in eV", "methods_and_checks": ["A threshold is the least energy that an electron has to bring for the parts at rest, with no barrier or resonance calculated, and a negative one means that the step gives out energy. Single points in PySCF, in a triple-zeta basis with diffuse functions (quadruple zeta for CCSD(T)), on ωB97X-D3(BJ) structures, with a shared spin–orbit shift and, unless the value is vertical, zero-point energy. A member may never have been made. Each ion has the lowest form that any start reached. Other isomers weren't searched for, and may lie lower. Thresholds of attachment aren't checked against measurements."], "members": [{"member": "e⁻ + Mg(OH)(hfac) → Mg(OH)⁻ + hfac", "ωB97M-V": 4.22, "PBE0-D3(BJ)": 4.13, "r²SCAN-D4": 4.26, "B2GP-PLYP-D3(BJ)": 4.48}, {"member": "e⁻ + Mn(OH)(hfac) → Mn(OH)⁻ + hfac", "ωB97M-V": 3.62, "PBE0-D3(BJ)": 3.79, "r²SCAN-D4": 3.84, "B2GP-PLYP-D3(BJ)": 3.95}, {"member": "e⁻ + Ni(OH)(hfac) → Ni(OH)⁻ + hfac", "note": "The methods disagree on the spin of Ni(OH)⁻: the singlet is lower in B2GP-PLYP-D3(BJ), by up to 0.42 eV. The relaxed Ni(OH)⁻ is taken as the triplet in every method.", "ωB97M-V": 3.35, "PBE0-D3(BJ)": 3.31, "r²SCAN-D4": 3.44, "B2GP-PLYP-D3(BJ)": 3.78}, {"member": "e⁻ + Pd(OH)(hfac) → Pd(OH)⁻ + hfac", "ωB97M-V": 1.66, "PBE0-D3(BJ)": 1.78, "r²SCAN-D4": 1.96, "B2GP-PLYP-D3(BJ)": 1.65}, {"member": "e⁻ + Pt(OH)(hfac) → Pt(OH)⁻ + hfac", "ωB97M-V": 1.83, "PBE0-D3(BJ)": 1.85, "r²SCAN-D4": 1.96, "B2GP-PLYP-D3(BJ)": 1.84}, {"member": "e⁻ + Zn(OH)(hfac) → Zn(OH)⁻ + hfac", "ωB97M-V": 2.7, "PBE0-D3(BJ)": 2.71, "r²SCAN-D4": 2.73, "B2GP-PLYP-D3(BJ)": 2.94}, {"member": "e⁻ + Ge(OH)(hfac) → Ge(OH)⁻ + hfac", "ωB97M-V": 3.67, "PBE0-D3(BJ)": 3.5, "r²SCAN-D4": 3.47, "B2GP-PLYP-D3(BJ)": 3.88}], "agreement": {"margin": 0.05, "all methods": {"on_each_member's_sign": {"agree": 7, "disagree": 0}, "on_each_pair's_order": {"agree": 18, "disagree": 0, "too_close_to_tell": 3}}, "PBE0-D3(BJ) against ωB97M-V": {"on_each_member's_sign": {"agree": 7, "disagree": 0}, "on_each_pair's_order": {"agree": 20, "disagree": 0, "too_close_to_tell": 1}, "mean_difference": 0.00286, "mean_absolute_difference_as_percent_of_the_mean_size": 2.9, "mean_absolute_difference_in_changes_between_members_as_percent_of_their_mean_size": 12.2}, "r²SCAN-D4 against ωB97M-V": {"on_each_member's_sign": {"agree": 7, "disagree": 0}, "on_each_pair's_order": {"agree": 18, "disagree": 0, "too_close_to_tell": 3}, "mean_difference": 0.0871, "mean_absolute_difference_as_percent_of_the_mean_size": 4.8, "mean_absolute_difference_in_changes_between_members_as_percent_of_their_mean_size": 16.0}, "B2GP-PLYP-D3(BJ) against ωB97M-V": {"on_each_member's_sign": {"agree": 7, "disagree": 0}, "on_each_pair's_order": {"agree": 20, "disagree": 0, "too_close_to_tell": 1}, "mean_difference": 0.21, "mean_absolute_difference_as_percent_of_the_mean_size": 7.1, "mean_absolute_difference_in_changes_between_members_as_percent_of_their_mean_size": 16.4}}}]}